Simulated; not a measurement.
{"formula": "Sm3IrO7", "space_group": "Pm", "property": "orbital make-up of the electronic states", "method": {"name": "r²SCAN, with Löwdin's projections of the states", "program": "our DFT code", "known_error": "In our tests on 61 crystals, our DFT code and VASP agreed within 0.05 eV on a centre and 1 point on a share nine times in ten, but another choice of orbitals often changes a share by 10 to 60% of itself, and typically moves a centre by 0.1 eV, or by 0.3 for an early metal's d and 0.7 for a metal's p."}, "notes": ["Our DFT code projects the states on free atoms' orbitals, made orthogonal by Löwdin's method, and our own script averages over energy, so counts and shares are approximate.", "A shell's centre is the mean energy of the middle 80% of its filled states, over all its element's atoms, and its marks are the means around their 10% and 90% points. Its count includes its share of the bonds, so a formally empty shell has one too.", "What a shell has below the lowest energy that is counted, as in the 2s bands of N, O and F, is left out, so its count can be short.", "Energies are from the valence-band top, and states are counted down to −12 eV. A shell may have gaps between its marks, so its centre is a mean and needn't be a level. Weight in a distant band can pull a mark far out, and the centre too.", "The shares of the highest filled and the lowest empty state are means over any states that are degenerate with them. Those within 0.3 eV can differ, since a flatter band nearby can outweigh that state.", "The rest of the states lies in shells that aren't named, such as most elements' outer s, or in no orbital, as between the atoms. Most metals' empty p shells aren't projected on, so their neighbours' counts and shares take in part of that weight.", "The d shell of Sm is wide enough to take in part of the neighbours' states, so its weight in the filled states can be too high.", "These states are calculated without spin–orbit coupling, which would split Ir 5d.", "The remaining notes are on the crystal's structure and ground state.", "The crystal's structure is within 0.1 Å of space group Amm2.", "Sm is calculated as trivalent, with its 4f electrons held in the core, so their moment and levels are left out. Its PAW file is pslibrary's, regenerated with an added f projector that was set by agreement with VASP.", "Sm's empty 4f level may really lie below the conduction band, and narrow the gap.", "The ground state's values with spin–orbit coupling are our DFT code's without it, plus the changes that VASP finds in r²SCAN, since our DFT code can't add it with our PAW files that hold 4f electrons in the core.", "The magnetic orders were compared without spin–orbit coupling, which is strong on Ir, and can change which is lowest.", "r²SCAN can choose the wrong magnetic order, or give one to a crystal that really has none."], "caution": "The crystal's structure or ground state is in some doubt; see the notes after the results.", "structure": {"cell": {"a": 6.514, "b": 7.409, "c": 6.598, "beta": 110.17}, "sites": [["Sm", "1a", 0, 0, 0], ["Sm", "1a", 0.4374, 0, 0.5607], ["Sm", "1b", 0.0452, 0.5, 0.1458], ["Sm", "1b", 0.5935, 0.5, 0.6074], ["Sm", "2c", 0.5547, 0.2471, 0.1165], ["Ir", "2c", 0.0136, 0.2517, 0.5728], ["O", "1a", 0.1055, 0, 0.6699], ["O", "1a", 0.3648, 0, 0.1954], ["O", "1a", 0.6261, 0, 0.9198], ["O", "1b", 0.4145, 0.5, 0.239], ["O", "1b", 0.6681, 0.5, 0.9675], ["O", "1b", 0.9176, 0.5, 0.4743], ["O", "2c", 0.0591, 0.291, 0.8787], ["O", "2c", 0.3123, 0.2933, 0.6073], ["O", "2c", 0.7005, 0.2108, 0.5148], ["O", "2c", 0.9462, 0.2124, 0.2545]], "relaxed_in": "r²SCAN", "starting_structure": "a calculated one from the Materials Project"}, "values": {"filled_shells": {"Sm 5d": {"electrons_per_atom": 1.2, "centre_eV": -3.35, "lower_mark_eV": -5.7, "upper_mark_eV": -1.7}, "Ir 5d": {"electrons_per_atom": 6.3, "centre_eV": -4.35, "lower_mark_eV": -6.9, "upper_mark_eV": -0.4}, "O 2p": {"electrons_per_atom": 4.9, "centre_eV": -3.09, "lower_mark_eV": -6.0, "upper_mark_eV": -1.3}}, "shares_within_0.3_eV_of_the_valence_band_top_percent": {"Ir 5d": 50, "O 2p": 43, "Sm 5d": 4, "the rest": 3}, "shares_within_0.3_eV_of_the_conduction_band_bottom_percent": {"Ir 5d": 56, "O 2p": 38, "Sm 5d": 4, "the rest": 3}, "shares_of_the_highest_filled_state_percent": {"Ir 5d": 51, "O 2p": 42, "Sm 5d": 4, "the rest": 2}, "shares_of_the_lowest_empty_state_percent": {"Ir 5d": 56, "O 2p": 37, "Sm 5d": 3, "the rest": 4}}, "ground_state": {"method": "r²SCAN", "program": "our DFT code", "energy_above_hull_meV_per_atom": 2, "magnetic_order_without_4f_moments": "antiferromagnetic"}, "notes_on_the_results": {"notes": ["The remaining notes are on the crystal's structure and ground state.", "The crystal's relaxation began in space group Cmcm with 22 atoms in the primitive cell, and didn't keep that symmetry.", "The pattern of the opposed spins is in doubt, since the order that was lowest in rougher runs seems to lack a change of structure by which the ground state gained.", "The ground state's band edges weren't searched for again with spin–orbit coupling, so its gap with that may be too wide.", "Without a U, the gap in r²SCAN of a compound with moments on an open d shell can be several times too narrow.", "By the formula's charges, its Ir has four 5d electrons, and in an octahedron spin–orbit coupling usually leaves such an ion with no moment (J = 0). So the real crystal may well have no moments on Ir, and no order of them. In our tests K₂OsBr₆ and Ba₂YIrO₆ kept their moments even with the coupling, though both are really non-magnetic (Warzanowski et al., doi:10.1103/PhysRevB.108.125120, 2023; and Hammerath et al., arXiv:1707.06027, 2017)."]}, "run_times": {"this_property": ["Our DFT code, r²SCAN single point with density of states (44 atoms, 45 k-points, 324-point k-mesh for the density of states, spin-polarised): 17 min on 16 vCPUs (AMD EPYC)."]}}